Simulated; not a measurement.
{"series": "A free film of a compound in the phase monoclinic (P2₁/c) with (-111) faces, 8 layers of cations thick, at its crystal's own lattice, with 4 × (H2O taken up) on each face of the cell", "what_changes": "the compound", "about": "These values are gathered from the members' own records, and the series may have further members that aren't given here. A pair of members is compared in the methods that have both. The methods disagree on it if two put it in opposite orders, each by more than any stated margin, and it's otherwise too close to tell if one is within that margin. Signs are counted likewise. A percentage is null where the mean size is within the margin. Agreement between methods doesn't show that they're right.", "quantities": [{"quantity": "the mean surface energy of its two faces, against free H2O at 0 K, in J/m²", "methods_and_checks": ["Single points, in VASP unless another code is named, on r²SCAN+rVV10 structures that the learned potential PET-MAD searched, at 0 K with static nuclei. One-shot HSE06 is HSE06's energy and levels on r²SCAN+rVV10's orbitals, without self-consistency. r²SCAN+rVV10's adsorption energies of water, with no vibrations, against 10 heats measured on oxides' powders: 39% off on average (our mark is 25%), and 10 are too large in size; the changes between them are 59% off (mark 50%), and 26 of 33 go the right way. This missed our marks. r²SCAN+rVV10's adsorption energies of water and ammonia, with no vibrations, against 6 from thermal desorption off single faces of TiO2 and MgO: 24% off on average (our mark is 25%), and 5 are too large in size; the changes between them are 40% off (mark 50%), and 6 of 6 go the right way. This met our marks. r²SCAN+rVV10's surface energies with water, against 7 measured on powders: 62% off on average (our mark is 25%), and 0 are too large in size; the changes between them are 92% off (mark 50%), and 13 of 17 go the right way. This missed our marks. A search with twice the effort, from another seed, found a lower form, by over 0.02 J/m², in 3 of 34 films with an ending or moved ions that keep their phase. The largest gain was 0.09 J/m², or 8% of their mean surface energy. The records give the forms so found, but a film with no such start may have missed as much."], "members": [{"member": "HfO2", "note": "Some of its molecules are on no cation, and its levels depend on how those are turned, so they aren't compared.", "r²SCAN+rVV10": -0.398, "r²SCAN": -0.428, "PBEsol": -0.525, "LDA": -0.85, "one-shot HSE06": -0.306}, {"member": "ZrO2", "note": "Some of its molecules are on no cation, and its levels depend on how those are turned, so they aren't compared.", "r²SCAN+rVV10": -0.396, "r²SCAN": -0.422, "PBEsol": -0.502, "LDA": -0.809, "one-shot HSE06": -0.301}, {"member": "Hf0.5Zr0.5O2", "note": "Some of its molecules are on no cation, and its levels depend on how those are turned, so they aren't compared.", "r²SCAN+rVV10": -0.398, "r²SCAN": -0.426, "PBEsol": -0.515, "LDA": -0.834, "one-shot HSE06": -0.303}], "agreement": {"margin": 0.02, "all methods": {"on_each_member's_sign": {"agree": 3, "disagree": 0}, "on_each_pair's_order": {"agree": 0, "disagree": 0, "too_close_to_tell": 3}}, "r²SCAN against r²SCAN+rVV10": {"on_each_member's_sign": {"agree": 3, "disagree": 0}, "on_each_pair's_order": {"agree": 0, "disagree": 0, "too_close_to_tell": 3}, "mean_difference": -0.028, "mean_absolute_difference_as_percent_of_the_mean_size": 7.0, "mean_absolute_difference_in_changes_between_members_as_percent_of_their_mean_size": null}, "PBEsol against r²SCAN+rVV10": {"on_each_member's_sign": {"agree": 3, "disagree": 0}, "on_each_pair's_order": {"agree": 0, "disagree": 0, "too_close_to_tell": 3}, "mean_difference": -0.117, "mean_absolute_difference_as_percent_of_the_mean_size": 29.4, "mean_absolute_difference_in_changes_between_members_as_percent_of_their_mean_size": null}, "LDA against r²SCAN+rVV10": {"on_each_member's_sign": {"agree": 3, "disagree": 0}, "on_each_pair's_order": {"agree": 0, "disagree": 0, "too_close_to_tell": 3}, "mean_difference": -0.434, "mean_absolute_difference_as_percent_of_the_mean_size": 109.1, "mean_absolute_difference_in_changes_between_members_as_percent_of_their_mean_size": null}, "one-shot HSE06 against r²SCAN+rVV10": {"on_each_member's_sign": {"agree": 3, "disagree": 0}, "on_each_pair's_order": {"agree": 0, "disagree": 0, "too_close_to_tell": 3}, "mean_difference": 0.094, "mean_absolute_difference_as_percent_of_the_mean_size": 23.7, "mean_absolute_difference_in_changes_between_members_as_percent_of_their_mean_size": null}}}, {"quantity": "the film's energy over the compound's usual crystal, against free H2O at 0 K, in meV per cation", "methods_and_checks": ["Single points, in VASP unless another code is named, on r²SCAN+rVV10 structures that the learned potential PET-MAD searched, at 0 K with static nuclei. One-shot HSE06 is HSE06's energy and levels on r²SCAN+rVV10's orbitals, without self-consistency. r²SCAN+rVV10's adsorption energies of water, with no vibrations, against 10 heats measured on oxides' powders: 39% off on average (our mark is 25%), and 10 are too large in size; the changes between them are 59% off (mark 50%), and 26 of 33 go the right way. This missed our marks. r²SCAN+rVV10's adsorption energies of water and ammonia, with no vibrations, against 6 from thermal desorption off single faces of TiO2 and MgO: 24% off on average (our mark is 25%), and 5 are too large in size; the changes between them are 40% off (mark 50%), and 6 of 6 go the right way. This met our marks. r²SCAN+rVV10's surface energies with water, against 7 measured on powders: 62% off on average (our mark is 25%), and 0 are too large in size; the changes between them are 92% off (mark 50%), and 13 of 17 go the right way. This missed our marks. A search with twice the effort, from another seed, found a lower form, by over 0.02 J/m², in 3 of 34 films with an ending or moved ions that keep their phase. The largest gain was 0.09 J/m², or 8% of their mean surface energy. The records give the forms so found, but a film with no such start may have missed as much."], "members": [{"member": "HfO2", "note": "Some of its molecules are on no cation, and its levels depend on how those are turned, so they aren't compared.", "r²SCAN+rVV10": -67.6, "r²SCAN": -72.8, "PBEsol": -89.2, "LDA": -144.5, "one-shot HSE06": -52.0}, {"member": "ZrO2", "note": "Some of its molecules are on no cation, and its levels depend on how those are turned, so they aren't compared.", "r²SCAN+rVV10": -68.5, "r²SCAN": -73.1, "PBEsol": -86.9, "LDA": -140.0, "one-shot HSE06": -52.0}, {"member": "Hf0.5Zr0.5O2", "note": "Some of its molecules are on no cation, and its levels depend on how those are turned, so they aren't compared.", "r²SCAN+rVV10": -68.3, "r²SCAN": -73.1, "PBEsol": -88.4, "LDA": -143.1, "one-shot HSE06": -52.0}], "agreement": {"margin": 3.0, "all methods": {"on_each_member's_sign": {"agree": 3, "disagree": 0}, "on_each_pair's_order": {"agree": 0, "disagree": 0, "too_close_to_tell": 3}}, "r²SCAN against r²SCAN+rVV10": {"on_each_member's_sign": {"agree": 3, "disagree": 0}, "on_each_pair's_order": {"agree": 0, "disagree": 0, "too_close_to_tell": 3}, "mean_difference": -4.87, "mean_absolute_difference_as_percent_of_the_mean_size": 7.1, "mean_absolute_difference_in_changes_between_members_as_percent_of_their_mean_size": null}, "PBEsol against r²SCAN+rVV10": {"on_each_member's_sign": {"agree": 3, "disagree": 0}, "on_each_pair's_order": {"agree": 0, "disagree": 0, "too_close_to_tell": 3}, "mean_difference": -20.0, "mean_absolute_difference_as_percent_of_the_mean_size": 29.4, "mean_absolute_difference_in_changes_between_members_as_percent_of_their_mean_size": null}, "LDA against r²SCAN+rVV10": {"on_each_member's_sign": {"agree": 3, "disagree": 0}, "on_each_pair's_order": {"agree": 0, "disagree": 0, "too_close_to_tell": 3}, "mean_difference": -74.4, "mean_absolute_difference_as_percent_of_the_mean_size": 109.2, "mean_absolute_difference_in_changes_between_members_as_percent_of_their_mean_size": null}, "one-shot HSE06 against r²SCAN+rVV10": {"on_each_member's_sign": {"agree": 3, "disagree": 0}, "on_each_pair's_order": {"agree": 0, "disagree": 0, "too_close_to_tell": 3}, "mean_difference": 16.1, "mean_absolute_difference_as_percent_of_the_mean_size": 23.7, "mean_absolute_difference_in_changes_between_members_as_percent_of_their_mean_size": null}}}, {"quantity": "the energy of the change from the bare film, against free H2O at 0 K, in eV for each (H2O taken up)", "methods_and_checks": ["Single points, in VASP unless another code is named, on r²SCAN+rVV10 structures that the learned potential PET-MAD searched, at 0 K with static nuclei. One-shot HSE06 is HSE06's energy and levels on r²SCAN+rVV10's orbitals, without self-consistency. r²SCAN+rVV10's adsorption energies of water, with no vibrations, against 10 heats measured on oxides' powders: 39% off on average (our mark is 25%), and 10 are too large in size; the changes between them are 59% off (mark 50%), and 26 of 33 go the right way. This missed our marks. r²SCAN+rVV10's adsorption energies of water and ammonia, with no vibrations, against 6 from thermal desorption off single faces of TiO2 and MgO: 24% off on average (our mark is 25%), and 5 are too large in size; the changes between them are 40% off (mark 50%), and 6 of 6 go the right way. This met our marks. r²SCAN+rVV10's surface energies with water, against 7 measured on powders: 62% off on average (our mark is 25%), and 0 are too large in size; the changes between them are 92% off (mark 50%), and 13 of 17 go the right way. This missed our marks. A search with twice the effort, from another seed, found a lower form, by over 0.02 J/m², in 3 of 34 films with an ending or moved ions that keep their phase. The largest gain was 0.09 J/m², or 8% of their mean surface energy. The records give the forms so found, but a film with no such start may have missed as much."], "members": [{"member": "HfO2", "note": "Some of its molecules are on no cation, and its levels depend on how those are turned, so they aren't compared.", "r²SCAN+rVV10": -1.293, "r²SCAN": -1.148, "PBEsol": -1.156, "LDA": -1.526, "one-shot HSE06": -0.975}, {"member": "ZrO2", "note": "Some of its molecules are on no cation, and its levels depend on how those are turned, so they aren't compared.", "r²SCAN+rVV10": -1.217, "r²SCAN": -1.08, "PBEsol": -1.095, "LDA": -1.455, "one-shot HSE06": -0.929}, {"member": "Hf0.5Zr0.5O2", "note": "Some of its molecules are on no cation, and its levels depend on how those are turned, so they aren't compared.", "r²SCAN+rVV10": -1.253, "r²SCAN": -1.112, "PBEsol": -1.125, "LDA": -1.492, "one-shot HSE06": -0.949}], "agreement": {"margin": 0.03, "all methods": {"on_each_member's_sign": {"agree": 3, "disagree": 0}, "on_each_pair's_order": {"agree": 1, "disagree": 0, "too_close_to_tell": 2}}, "r²SCAN against r²SCAN+rVV10": {"on_each_member's_sign": {"agree": 3, "disagree": 0}, "on_each_pair's_order": {"agree": 3, "disagree": 0}, "mean_difference": 0.141, "mean_absolute_difference_as_percent_of_the_mean_size": 11.2, "mean_absolute_difference_in_changes_between_members_as_percent_of_their_mean_size": 10.5}, "PBEsol against r²SCAN+rVV10": {"on_each_member's_sign": {"agree": 3, "disagree": 0}, "on_each_pair's_order": {"agree": 2, "disagree": 0, "too_close_to_tell": 1}, "mean_difference": 0.129, "mean_absolute_difference_as_percent_of_the_mean_size": 10.3, "mean_absolute_difference_in_changes_between_members_as_percent_of_their_mean_size": 19.7}, "LDA against r²SCAN+rVV10": {"on_each_member's_sign": {"agree": 3, "disagree": 0}, "on_each_pair's_order": {"agree": 3, "disagree": 0}, "mean_difference": -0.237, "mean_absolute_difference_as_percent_of_the_mean_size": 18.9, "mean_absolute_difference_in_changes_between_members_as_percent_of_their_mean_size": 7.9}, "one-shot HSE06 against r²SCAN+rVV10": {"on_each_member's_sign": {"agree": 3, "disagree": 0}, "on_each_pair's_order": {"agree": 1, "disagree": 0, "too_close_to_tell": 2}, "mean_difference": 0.303, "mean_absolute_difference_as_percent_of_the_mean_size": 24.2, "mean_absolute_difference_in_changes_between_members_as_percent_of_their_mean_size": 39.5}}}, {"quantity": "the mean surface stress, in N/m", "methods_and_checks": ["Single points, in VASP unless another code is named, on r²SCAN+rVV10 structures that the learned potential PET-MAD searched, at 0 K with static nuclei. One-shot HSE06 is HSE06's energy and levels on r²SCAN+rVV10's orbitals, without self-consistency. It hasn't been checked against measurements. A search with twice the effort, from another seed, found a lower form, by over 0.02 J/m², in 3 of 34 films with an ending or moved ions that keep their phase. The largest gain was 0.09 J/m², or 8% of their mean surface energy. The records give the forms so found, but a film with no such start may have missed as much."], "members": [{"member": "HfO2", "note": "Some of its molecules are on no cation, and its levels depend on how those are turned, so they aren't compared.", "r²SCAN+rVV10": 1.46}, {"member": "ZrO2", "note": "Some of its molecules are on no cation, and its levels depend on how those are turned, so they aren't compared.", "r²SCAN+rVV10": 1.44}, {"member": "Hf0.5Zr0.5O2", "note": "Some of its molecules are on no cation, and its levels depend on how those are turned, so they aren't compared.", "r²SCAN+rVV10": 1.43}]}]}